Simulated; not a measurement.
{"formula": "Sc8Zn2In", "space_group": "C2/m", "property": "magnetic ground state among collinear orders", "method": {"name": "r²SCAN", "program": "dft", "known_error": "On metals with no moment on V to Ni or in an f shell in our tests, it told rightly whether a magnet has a net moment or is an antiferromagnet in 4 of 7, gave moments to 7 of 18 that have no magnetic order, and made weak magnets' moments several times too large. Its competing phases and elements may have used any of our builds. Put on one zero, their energies agreed within 0.13 meV per atom in nine of ten, but about one magnetic run in fifty ended in another state."}, "notes": ["The moments are spins alone, and a site's is that within a sphere whose radius is about 0.4 of its atom's shortest bond.", "A label such as Sc1 counts that element's sites, in the structure's order.", "The polarisation is averaged over about 0.1 eV."], "caution": "Some of these results are doubtful; see the notes after them.", "structure": {"cell": {"a": 15.137, "b": 4.744, "c": 7.597, "beta": 117.36}, "sites": [["Sc", "4i", 0.1059, 0, 0.4655], ["Sc", "4i", 0.1875, 0, 0.9601], ["Sc", "4i", 0.3429, 0, 0.781], ["Sc", "4i", 0.4422, 0, 0.2707], ["Zn", "4i", 0.2885, 0, 0.3714], ["In", "2a", 0, 0, 0]], "relaxed_in": "r²SCAN", "starting_structure": "a calculated one from the Alexandria database"}, "values": {"magnetic_order": "ferromagnetic", "kind_of_order_is_decided_in_this_method": false, "net_moment_μB_per_formula_unit": 0.35, "magnetisation_T": 0.017, "site_moments_μB": {"Sc1": 0.05, "Sc3": -0.03, "Sc4": 0.1}, "spin_polarisation_at_fermi_level_percent": 1, "list_of_orders": [{"order": "parallel spins", "energy_meV_per_magnetic_atom": 0}, {"order": "no moments", "energy_meV_per_magnetic_atom": 1.6}]}, "ground_state": {"method": "r²SCAN", "program": "dft", "energy_above_hull_meV_per_atom": 49}, "notes_on_the_results": {"notes": ["By their coarse meshes of k-points, the list's energies can be several meV off.", "The magnetic order is undecided, since the lowest states are too close to rank with confidence. One of them has no moments, and the values are for another. DFT often gives a metal weak moments that the real one lacks, so this one's may not be real.", "This is the lowest state found from nine collinear starts. The list's distances and energies, per magnetic atom, are from rougher runs with fewer k-points, on the structure relaxed from parallel spins. With the two compared states relaxed and with the full k-points, the best other state lies 1.2 meV per magnetic atom higher. The atoms that count as magnetic here are half of the Sc."]}}